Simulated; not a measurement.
{"formula": "Sr3AlHO4", "space_group": "I4/mcm", "property": "spin–orbit splittings at the band edges", "method": {"name": "r²SCAN with spin–orbit coupling", "program": "dft", "known_error": "In our tests on 11 semiconductors with no atom heavier than tellurium, r²SCAN's split-off energies were typically 5% under the measured ones (in Carrier and Wei, arXiv:cond-mat/0403409), while its gaps are usually too narrow, and its spin splittings have had only one test against measurement (Sakano et al., arXiv:1205.3005)."}, "notes": ["The bands, and so the gap, were made self-consistent with spin–orbit coupling, with no atom moved.", "The crystal has an inversion, which with time reversal keeps every level twofold, so no band's spins are split.", "Coordinates of k are in the reciprocal axes of the conventional cell.", "The remaining notes are on the crystal's structure and ground state.", "The gap in r²SCAN is typically 20 to 30% too narrow, by our tests."], "structure": {"cell": {"a": 6.735, "c": 11.178}, "sites": [["Sr", "4a", 0, 0, 0.25], ["Sr", "8h", 0.1681, 0.6681, 0], ["Al", "4b", 0, 0.5, 0.25], ["O", "16l", 0.1428, 0.6428, 0.3518], ["H", "4c", 0, 0, 0]], "relaxed_in": "r²SCAN", "starting_structure": "a calculated one from the Open Quantum Materials Database"}, "values": {"r²SCAN_gap_without_the_coupling_eV": 5.2, "r²SCAN_gap_with_the_coupling_eV": 5.2, "valence_top_at": "zone-boundary point k = (0.5, 0.5, 0)", "conduction_bottom_at": "zone-boundary point k = (0.5, 0.5, 0)", "valence_spin_splitting_meV": 0, "valence_spin_splitting_coefficient_α_eV_Å": 0, "conduction_spin_splitting_meV": 0, "conduction_spin_splitting_coefficient_α_eV_Å": 0}, "ground_state": {"method": "r²SCAN", "program": "dft", "energy_above_hull_meV_per_atom": 0, "magnetic_order": "none"}, "notes_on_the_results": {"notes": ["Without the coupling, neither edge is a threefold level that lies clear of the other bands, so no split-off energy is given."]}, "run_times": {"this_property": ["r²SCAN+SOC single point with band energies (18 atoms, 32 k-points, with a search for the band edges over many further k-points): 20 s on 16 vCPUs (AMD EPYC)."]}}